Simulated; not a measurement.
{"formula": "La2Pd3AgGe4", "space_group": "P-4m2", "property": "Bader charges", "method": {"name": "r²SCAN, with Bader's analysis of the density", "program": "our DFT code", "known_error": "In our tests on over 100 crystals, our DFT code's and VASP's mean charges of an element differed by 0.01 e in the median, and by about 0.3 e at most, in perchlorates, where our DFT code's match a calculation with all the electrons."}, "notes": ["Sites are numbered by element in the order of the structure's list, and are given only where an element's atoms differ by 0.05 e or more.", "A Bader charge is not an oxidation state: in a salt it's usually smaller, and in an alloy it also counts how the atoms share the space.", "Our own script averages the atoms' charges, and gives any maximum of the density on a bond between two like atoms of a non-metal or metalloid to those atoms.", "Electrons between the atoms, as in an electride, count as an atom's unless the density has a maximum there."], "values": {"mean_charges_e": {"La": 1.6, "Pd": -0.77, "Ag": -0.32, "Ge": -0.14}, "charges_of_unlike_sites_e": {"Pd1": -0.62, "Pd2": -0.85, "Ge1": -0.02, "Ge2": -0.02, "Ge3": -0.27}, "mean_basin_volumes_Å3": {"La": 21.9, "Pd": 20.5, "Ag": 19.4, "Ge": 18.4}}, "structure": {"cell": {"a": 4.395, "c": 10.265}, "sites": [["La", "2g", 0, 0.5, 0.2542], ["Pd", "1a", 0, 0, 0], ["Pd", "2g", 0, 0.5, 0.6205], ["Ag", "1b", 0.5, 0.5, 0], ["Ge", "1c", 0.5, 0.5, 0.5], ["Ge", "1d", 0, 0, 0.5], ["Ge", "2g", 0, 0.5, 0.8628]], "relaxed_in": "r²SCAN", "starting_structure": "a calculated one from the Alexandria database"}, "ground_state": {"method": "r²SCAN", "program": "our DFT code", "energy_above_hull_meV_per_atom": 17, "magnetic_order": "none"}, "run_times": {"this_property": ["Our DFT code, r²SCAN single point with Bader charges (10 atoms, 432 k-points): 44 s on 4 vCPUs (AMD EPYC)."]}}